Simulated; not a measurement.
{"formula": "MnPtO4", "space_group": "Cmmm", "property": "lattice thermal conductivity", "of": {"temperature_K": 300}, "method": {"name": "harmonic phonons by finite displacements in r²SCAN+U", "program": "Our DFT code for the forces and phonopy 4.13 for the interpolation, with our own scripts for the force constants and sums", "known_error": "In our tests of r²SCAN, 11 of 136 crystals with a measured structure had an imaginary mode, and in 7 crystals whose lowest mode was at 20i to 73i cm⁻¹, VASP's lay within 9 cm⁻¹ of it."}, "notes": ["The electrons are smeared by 0.15 eV, which weakens any anomaly that comes from the Fermi surface.", "r²SCAN can invent an imaginary mode in a magnetic metal: in our test it gave a stable ferromagnet (hcp Co) a large one, in two programs.", "The k-points can move a metal's low modes far: in our tests a denser mesh raised one by half in one metal, and made a large imaginary one real in another.", "The values leave out spin–orbit coupling.", "The remaining notes are on the crystal's structure and ground state.", "r²SCAN+U can choose the wrong magnetic order, or give one to a crystal that really has none."], "caution": "Some of these results are doubtful; see the notes after them.", "values": {"conductivity_W_per_m_K": null}, "structure": {"cell": {"a": 6.318, "b": 6.32, "c": 3.052}, "sites": [["Mn", "2a", 0, 0, 0], ["Pt", "2c", 0.5, 0, 0.5], ["O", "4h", 0.1867, 0, 0.5], ["O", "4i", 0, 0.2997, 0]], "relaxed_in": "r²SCAN+U (U = 1.7 eV on Mn)", "starting_structure": "a calculated one, made by putting other elements into a structure from the Materials Project or the Crystallography Open Database and relaxing it with the learned potential PET-OMat"}, "ground_state": {"method": "r²SCAN+U", "program": "our DFT code", "energy_above_hull_meV_per_atom": 20, "magnetic_order": "ferromagnetic", "kind_of_order_is_decided_in_this_method": false}, "notes_on_the_results": {"notes": ["No conductivity was calculated, since the Boltzmann equation needs every phonon to be real.", "There are imaginary modes at 1 of the 9 wavevectors that were calculated. The lowest calculated mode is 71i cm⁻¹ at Γ. It has 100% of its kinetic energy on O. O moves furthest. So the crystal, as calculated, would distort at 0 K, unless zero-point motion prevents it. Heat can make such a structure stable, which harmonic phonons can't show.", "The remaining notes are on the crystal's structure and ground state.", "The magnetic order is undecided, since the lowest states are too close to rank with confidence.", "The crystal comes out as a metal with its U, which suits insulators: a U favours moments, and an order of charges or orbitals that would open a gap can be missed."]}, "run_times": {"this_property": ["Our DFT code, r²SCAN+U single point (6 atoms, 1,536 k-points, spin-polarised): 30 s on 4 vCPUs (AMD EPYC).", "Our DFT code, r²SCAN+U single point, 51 runs (spin-polarised): from 20 s (6 atoms, 3,200 k-points) to 2.8 min (24 atoms, 384 k-points) on 16 vCPUs (AMD EPYC), summing to 62 min.", "phonopy, phonon spectrum and thermal properties from given force constants (6 atoms): 1 s on 4 vCPUs (Intel Xeon).", "phonopy, phonon density of states from given force constants (6 atoms): 1 s on 4 vCPUs (Intel Xeon).", "Together these used 17 vCPU-hours."]}}